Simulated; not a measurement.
{"formula": "W2TeSe3", "space_group": "Pm", "property": "one free layer's structure and bands, and the energy to peel it off the crystal", "method": {"name": "r²SCAN+rVV10, with HSE06 for the gap that is marked so", "program": "dft", "known_error": "In our tests its exfoliation energies lay within the wide scatter of measurements for three crystals and 35% under the one measurement for a fourth, the gaps of 11 monolayers were on average a fifth narrower than tunnelling spectra give on a substrate (which itself narrows them), and the ionisation energies of three dichalcogenides were within 0.15 eV of the usual values on a substrate, so that with the narrow gaps their affinities came out 0.4 to 0.6 eV too large, while wide-gap BN's ionisation energy was 1.5 eV too small. Those tests were all without HSE06."}, "notes": ["A layer's two faces differ, and the crystal's layers all point one way, so the free layer's energy includes that of the field across it, which the crystal lacks.", "X lies along the layer's a, and Y along its b.", "The layer is polar, so its ionisation energies and affinities are for its lower face and then its upper one, by the heights in its structure.", "The layer's other figures leave out spin–orbit coupling.", "The shortest contact between the crystal's layers is Se–Se.", "The layer was relaxed with about 14 Å of vacuum between its images, keeping its symmetry, and wasn't tested for distortions or unstable vibrations. Its cell is converged to about 0.3% by its stress, with any steps made between relaxations in fixed cells.", "The space group and the ground state are the bulk crystal's, as are the sizes of the errors in the later notes, though their warnings about the method hold for the layer too."], "caution": "Some of these results are doubtful; see the notes after them.", "structure": {"free_layer": {"layer_group_in_its_standard_setting": "pm11", "cell": {"a": 3.323, "b": 6.06, "gamma": 90.0}, "columns": ["element", "x", "y", "height_Å"], "atoms": [["W", 0.5, 0.685, -0.089], ["W", 0.0, 0.0503, 0.099], ["Te", 0.0, 0.4379, 1.628], ["Se", 0.0, 0.7816, -1.871], ["Se", 0.5, 0.2892, -1.301], ["Se", 0.5, 0.9475, 1.871]], "relaxed_in": "r²SCAN+rVV10"}, "bulk_crystal": {"cell": {"a": 6.071, "b": 3.33, "c": 6.783, "beta": 89.83}, "sites": [["W", "1a", 0, 0, 0], ["W", "1b", 0.3658, 0.5, 0.0262], ["Te", "1a", 0.6142, 0, 0.773], ["Se", "1a", 0.269, 0, 0.288], ["Se", "1b", 0.1018, 0.5, 0.7392], ["Se", "1b", 0.7603, 0.5, 0.2063]], "relaxed_in": "r²SCAN+rVV10", "starting_structure": "a calculated one from the Open Quantum Materials Database"}}, "values": {"exfoliation_energy_meV_per_Å2": 19.6, "exfoliation_energy_meV_per_atom": 66, "exfoliation_energy_from_a_better_stacking_meV_per_Å2": 20.1, "layer_band_gap_eV": 0.14, "layer_gap_is_direct": false, "layer_least_direct_gap_eV": 0.32, "layer_valence_top_at": "a point 0.1 of the way from Γ to X", "layer_conduction_bottom_at": "a point 0.3 of the way from Γ to X", "layer_band_gap_hse06_eV": 0.31, "layer_band_gap_with_spin_orbit_eV": 0.08, "layer_ionisation_energy_eV": [5.28, 4.87], "layer_electron_affinity_eV": [5.14, 4.73], "layer_step_in_vacuum_level_eV": 0.41, "layer_magnetic_order": "none", "layer_thickness_between_outermost_nuclei_Å": 3.74, "layer_strain_when_freed_percent": -0.2, "layer_spacing_in_the_crystal_Å": 6.78, "shortest_contact_between_layers_Å": 3.63}, "ground_state": {"method": "r²SCAN+rVV10", "program": "dft", "energy_above_hull_meV_per_atom": 61, "magnetic_order": "none"}, "notes_on_the_results": {"notes": ["By an estimate from runs of rigid layers, the crystal would gain 0.5 meV/Å² by sliding its layers to another stacking.", "Where the edges lie is less sure than the gap, since other valleys may come close.", "In HSE06, by the DFT code, at the same positions and without spin–orbit coupling or a dipole correction, the layer's gap is 0.31 eV, indirect by 0.17 eV. The crystal's gap in HSE06 is 0.09 eV.", "In the DFT code's r²SCAN+rVV10, with no dipole correction, the layer's gap is 0.08 eV with spin–orbit coupling and 0.14 eV without. The gaps alone don't show whether it has inverted the bands.", "The remaining notes are on the crystal's structure and ground state.", "Another structure of this formula, one from the Materials Project in space group P3m1, lies 29 meV per atom below the crystal.", "The ground state's bands, in r²SCAN+rVV10, touch or overlap only slightly, and that functional can close a real gap."]}, "run_times": {"this_property": ["r²SCAN+rVV10 single point, 9 runs (6 atoms): from 12 s (153 k-points, spin-polarised, cell with vacuum) to 75 s (1,530 k-points) on 16 vCPUs, summing to 4.4 min.", "r²SCAN+rVV10 single point, 3 runs (6 atoms): from 5 s (30 k-points) to 16 s (153 k-points, cell with vacuum) on 4 vCPUs (AMD EPYC), summing to 29 s.", "r²SCAN+rVV10 relaxation in a fixed cell, 4 runs (6 atoms, 153 k-points, cell with vacuum): from 13 s (4 steps) to 17 s (5 steps) on 16 vCPUs (AMD EPYC), summing to 56 s.", "r²SCAN+rVV10 single point with band energies, 4 runs (6 atoms, 50 k-points, cell with vacuum): from 11 s (bands at 115 k-points) to 14 s (bands at 57 k-points) on 16 vCPUs (AMD EPYC), summing to 47 s.", "r²SCAN+rVV10 single point with band energies, 8 runs (6 atoms, 50 k-points, bands at 30 k-points, cell with vacuum): 11 to 19 s each on 4 vCPUs (AMD EPYC), summing to 2.0 min.", "HSE06 single point with band energies, 3 runs (6 atoms, 70 k-points): from 27 s (bands at 4 k-points) to 32 s (bands at 21 k-points) on 32 vCPUs (AMD EPYC), summing to 91 s.", "HSE06 single point with band energies, 4 runs (6 atoms, 96 k-points): from 24 s (bands at 4 k-points) to 31 s (bands at 15 k-points) on 16 vCPUs (AMD EPYC), summing to 1.9 min.", "HSE06 single point (6 atoms, 70 k-points): 20 s on 32 vCPUs (AMD EPYC).", "HSE06 single point (6 atoms, 96 k-points): 18 s on 16 vCPUs (AMD EPYC).", "r²SCAN+rVV10+SOC single point with band energies, 2 runs (6 atoms, 30 k-points): 13 s (bands at 17 k-points) and 29 s (with a search for the band edges over many further k-points) on 16 vCPUs (AMD EPYC).", "Together these used 3.6 vCPU-hours."]}}